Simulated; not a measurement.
{"formula": "WMo3Te4Se4", "space_group": "P3m1", "property": "infrared spectrum", "method": {"name": "r²SCAN+rVV10, from the harmonic vibrations at Γ and the Born charges, with the response to a field in r²SCAN", "program": "dft", "known_error": "In our tests of r²SCAN on 200 measured infrared and Raman lines of 41 crystals, half of the frequencies were within 1.6% and nine in ten within 7%, soft ones worst, but no intensity was compared with a measurement."}, "notes": ["By symmetry, the optical modes are 11A1 + 11E, seen in both Raman and infrared spectra.", "Only a few kinds of bond are examined in naming a mode's motion, so it may also stretch others.", "The lines are at their harmonic, transverse frequencies. Stability away from Γ wasn't calculated. Intensities are areas, averaged over directions and for a mole of the formula as it's written. A relative one has the largest as 100. Brackets give the direction of the field that is absorbed. Only the main shares of the kinetic energy are given.", "The values leave out spin–orbit coupling.", "The remaining notes are on the crystal's structure and ground state.", "Without spin–orbit coupling, a narrow gap in r²SCAN+rVV10 of a compound of Sb, Te, Hg or Tl can be too wide as well as too narrow."], "caution": "Some of these results are doubtful; see the notes after them.", "structure": {"cell": {"a": 3.415, "c": 27.369}, "sites": [["W", "1a", 0, 0, 0], ["Mo", "1a", 0, 0, 0.4856], ["Mo", "1b", "1/3", "2/3", 0.2362], ["Mo", "1b", "1/3", "2/3", 0.7497], ["Te", "1a", 0, 0, 0.6823], ["Te", "1a", 0, 0, 0.817], ["Te", "1b", "1/3", "2/3", 0.4182], ["Te", "1b", "1/3", "2/3", 0.5529], ["Se", "1a", 0, 0, 0.1769], ["Se", "1a", 0, 0, 0.2955], ["Se", "1b", "1/3", "2/3", 0.0594], ["Se", "1b", "1/3", "2/3", 0.9406]], "relaxed_in": "r²SCAN+rVV10", "starting_structure": "a calculated one from the Alexandria database"}, "values": {"infrared_active_lines": 22, "strongest_line_cm-1": 242, "its_intensity_km_per_mol": 292, "total_intensity_km_per_mol": 730, "highest_polar_longitudinal_frequency_cm-1": 343, "lines": [{"frequency_cm-1": 16, "symmetry": "E (⊥ c)", "relative_intensity": 0, "raman_active": true, "kinetic_energy": "Te 32%, W 31%, Se 26%"}, {"frequency_cm-1": 17, "symmetry": "E (⊥ c)", "relative_intensity": 0, "raman_active": true, "kinetic_energy": "Te 37%, Mo 32%, Se 30%"}, {"frequency_cm-1": 24, "symmetry": "E (⊥ c)", "relative_intensity": 0, "raman_active": true, "kinetic_energy": "Te 37%, Se 28%, Mo 26%"}, {"frequency_cm-1": 26, "symmetry": "A1 (∥ c)", "relative_intensity": 0, "raman_active": true, "kinetic_energy": "Te 39%, W 25%, Se 21%"}, {"frequency_cm-1": 28, "symmetry": "A1 (∥ c)", "relative_intensity": 0, "raman_active": true, "kinetic_energy": "Te 44%, Mo 30%, Se 24%"}, {"frequency_cm-1": 39, "symmetry": "A1 (∥ c)", "relative_intensity": 0, "raman_active": true, "kinetic_energy": "Se 38%, Mo 26%, Te 23%"}, {"frequency_cm-1": 120, "symmetry": "E (⊥ c)", "relative_intensity": 0, "raman_active": true, "kinetic_energy": "Te 100%"}, {"frequency_cm-1": 121, "symmetry": "E (⊥ c)", "relative_intensity": 0, "raman_active": true, "kinetic_energy": "Te 100%"}, {"frequency_cm-1": 163, "symmetry": "E (⊥ c)", "relative_intensity": 0, "raman_active": true, "kinetic_energy": "Se 100%"}, {"frequency_cm-1": 169, "symmetry": "E (⊥ c)", "relative_intensity": 0, "raman_active": true, "kinetic_energy": "Se 100%", "motion": "stretches W–Se"}, {"frequency_cm-1": 176, "symmetry": "A1 (∥ c)", "relative_intensity": 0, "raman_active": true, "kinetic_energy": "Te 100%"}, {"frequency_cm-1": 178, "symmetry": "A1 (∥ c)", "relative_intensity": 0, "raman_active": true, "kinetic_energy": "Te 100%"}, {"frequency_cm-1": 237, "symmetry": "E (⊥ c)", "relative_intensity": 7, "raman_active": true, "kinetic_energy": "Se 54%, W 46%", "motion": "stretches W–Se"}, {"frequency_cm-1": 242, "symmetry": "E (⊥ c)", "relative_intensity": 100, "raman_active": true, "kinetic_energy": "Mo 73%, Te 27%"}, {"frequency_cm-1": 242, "symmetry": "E (⊥ c)", "relative_intensity": 100, "raman_active": true, "kinetic_energy": "Mo 73%, Te 27%"}, {"frequency_cm-1": 243, "symmetry": "A1 (∥ c)", "relative_intensity": 0, "raman_active": true, "kinetic_energy": "Se 100%", "motion": "stretches Mo–Se"}, {"frequency_cm-1": 250, "symmetry": "A1 (∥ c)", "relative_intensity": 0, "raman_active": true, "kinetic_energy": "Se 100%", "motion": "stretches W–Se"}, {"frequency_cm-1": 274, "symmetry": "E (⊥ c)", "relative_intensity": 25, "raman_active": true, "kinetic_energy": "Mo 62%, Se 38%", "motion": "stretches Mo–Se"}, {"frequency_cm-1": 295, "symmetry": "A1 (∥ c)", "relative_intensity": 12, "raman_active": true, "kinetic_energy": "Mo 62%, Te 23%"}, {"frequency_cm-1": 297, "symmetry": "A1 (∥ c)", "relative_intensity": 0, "raman_active": true, "kinetic_energy": "Mo 60%, Te 23%"}, {"frequency_cm-1": 297, "symmetry": "A1 (∥ c)", "relative_intensity": 0, "raman_active": true, "kinetic_energy": "Se 37%, W 31%, Mo 23%", "motion": "stretches W–Se"}, {"frequency_cm-1": 342, "symmetry": "A1 (∥ c)", "relative_intensity": 6, "raman_active": true, "kinetic_energy": "Mo 62%, Se 38%", "motion": "stretches Mo–Se"}]}, "ground_state": {"method": "r²SCAN+rVV10", "program": "dft", "energy_above_hull_meV_per_atom": 33, "magnetic_order": "none"}, "notes_on_the_results": {"notes": ["The second strongest line, at 242 cm⁻¹, is 100% as strong as the strongest, so a small error could make them change places.", "The Born charges, as means over directions and each element's atoms, are −0.94 for W, −2.10 for Mo, 1.23 for Te and 0.57 for Se. A line's dipole needn't follow from the mean Born charges, since their principal values run from −3.23 to −0.99 for Mo and from 0.45 to 1.61 for Te.", "The lowest vibration at Γ, at 16 cm⁻¹, is too near zero to tell whether the crystal would distort."]}, "run_times": {"this_property": ["r²SCAN+rVV10 finite-difference Γ-point phonons with their ground state (12 atoms, 144 k-points): 6.8 min on 16 vCPUs (Intel Xeon).", "r²SCAN DFPT permittivity and Born charges with their ground state (12 atoms, 144 k-points, further k-points of its own for the field's response): 84 s on 16 vCPUs (Intel Xeon).", "Together these used 2.2 vCPU-hours."]}}